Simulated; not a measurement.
{"formula": "U2Pd2In", "space_group": "P4/mbm", "property": "electric field gradients and quadrupole couplings", "method": {"name": "r²SCAN", "program": "our DFT code", "known_error": "In our tests on 74 crystals, none a known magnet or with a U, 83 quadrupole couplings lay typically 10% from the measured ones, but small ones can be far off, and in four salts with nearly degenerate d orbitals Fe's Mössbauer splittings were mostly 1.6 to 3 times too large."}, "notes": ["The gradients are for atoms at rest. Vzz is the tensor's principal value of largest size. A coupling is the size of eQVzz/h, for the isotope's tabulated quadrupole moment Q (Stone, IAEA, INDC(NDS)-0833, 2021).", "Spin–orbit coupling is left out, which can move the gradients at and beside U and In. In our tests it moved some heavy elements' by next to nothing, and Bi's in Bi₂Se₃ by over half.", "The gradient at Pd is what is left of large parts that cancel. In our repeats of gradients over 0.3 × 10²¹ V/m² that passed our other checks, our DFT code's and VASP's sizes differed by over a quarter at 3 of 36 sites of Pd and 12 of 55 of Pt.", "The gradients are those of the magnetic state, whose order, uneven filling of the orbitals or slight distortion can give a site a gradient or an asymmetry that the structure's symmetry forbids. Where it makes a site's atoms differ, the largest is given. An NQR line leaves out the hyperfine field of that order, which would split it.", "The remaining notes are on the crystal's structure and ground state.", "A partly filled 5f shell has several states in r²SCAN, and a calculation can end in one that is up to 0.1 eV per atom above the lowest, with another gap and another ranking of the magnetic orders. In our tests, r²SCAN's volumes for metals with moments on uranium ran from 4% too small to 7% too large.", "DFT can miss strong correlation in the 5f bands of uranium, so the real states at the Fermi level may be quite different.", "r²SCAN can give a metal moments that are too large, or that the real one lacks, and can choose the wrong order."], "caution": "Some of these results are doubtful; see the notes after them.", "structure": {"cell": {"a": 7.682, "c": 3.864}, "sites": [["U", "4g", 0.1726, 0.6726, 0], ["Pd", "4h", 0.3695, 0.8695, 0.5], ["In", "2b", 0, 0, 0.5]], "relaxed_in": "r²SCAN", "starting_structure": "a calculated one from the Materials Project"}, "values": {"sites": {"U": {"Vzz_1e21_V_per_m2": null}, "Pd": {"Vzz_1e21_V_per_m2": 10.2, "asymmetry": 0.92, "isotope": "105Pd", "quadrupole_coupling_size_MHz": 163, "highest_NQR_line_MHz": 43.8}, "In": {"Vzz_1e21_V_per_m2": 4.5, "asymmetry": 0.0, "Vzz_axis": "along c", "isotope": "115In", "quadrupole_coupling_size_MHz": 84.0, "highest_NQR_line_MHz": 14.0}}}, "ground_state": {"method": "r²SCAN", "program": "our DFT code", "energy_above_hull_meV_per_atom": 38, "magnetic_order": "antiferromagnetic"}, "notes_on_the_results": {"notes": ["In 10²¹ V/m², Vzz comes out as −7.83 (asymmetry 0.67) at U. That isn't given as a value, since the f shell may be partly filled, and this calculation can't be relied on for which of its orbitals are filled.", "By Löwdin's projections, In's p orbital along the axis of Vzz holds 0.68 electrons, and the two across it 0.75 each on average. These counts move charge from anions to cations, so they compare only between sites with like neighbours, and to about 0.03 electron. In our tests an imbalance of under 0.2 electron followed the gradient poorly.", "At Pd, a coarser mesh of k-points may change the gradient by up to a quarter, or by 0.04 × 10²¹ V/m² where it is small.", "Where the asymmetry is near 1, Vzz's sign and axis say little.", "The remaining notes are on the crystal's structure and ground state.", "The ground state's moments on uranium are the spins alone, without the orbital moments that spin–orbit coupling brings. The real moments on uranium, and their order, may be quite different, and in many such metals they vanish."]}, "run_times": {"this_property": ["Our DFT code, r²SCAN single point with electric field gradients, 2 runs (10 atoms, spin-polarised): 2.5 min (792 k-points) and 4.3 min (1,782 k-points) on 16 vCPUs (AMD EPYC).", "Our DFT code, r²SCAN single point (10 atoms, 400 k-points, spin-polarised): 81 s on 16 vCPUs (AMD EPYC).", "Together these used 2.2 vCPU-hours."]}}